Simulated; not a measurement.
{"formula": "La7ReCl12", "space_group": "R-3", "property": "band gap", "method": {"name": "HSE06, without phonons or spin–orbit coupling, but for the values that name the coupling", "program": "dft", "known_error": "We have no test on such magnets, and in our tests on 44 magnetic insulators of 3d metals HSE06 missed the measured gap by 0.7 eV on average."}, "notes": ["Whether the gap is direct is judged in the zone of the magnetic cell, which is twice as large as the crystal's primitive cell and folds its bands.", "That is with the moments along c, and is only an estimate, since a magnet's band edges may be other states in the two methods.", "The remaining notes are on the crystal's structure and ground state.", "r²SCAN+rVV10 can choose the wrong magnetic order, or give one to a crystal that really has none."], "values": {"band_gap_eV": 0.6, "gap_type": "indirect", "least_direct_gap_eV": 0.64, "band_gap_with_spin_orbit_eV": 0.6}, "structure": {"cell": {"a": 15.018, "c": 10.101}, "sites": [["La", "3a", 0, 0, 0], ["La", "18f", 0.0331, 0.1672, 0.3401], ["Re", "3b", 0, 0, 0.5], ["Cl", "18f", 0.0248, 0.5697, 0.1644], ["Cl", "18f", 0.0379, 0.1744, 0.8456]], "relaxed_in": "r²SCAN+rVV10", "starting_structure": "a calculated one from the Alexandria database"}, "ground_state": {"method": "r²SCAN+rVV10", "program": "dft", "energy_above_hull_meV_per_atom": 66, "band_gap_eV": 0.34, "band_gap_with_spin_orbit_eV": 0.35, "magnetic_order": "antiferromagnetic"}, "notes_on_the_results": {"notes": ["Spin–orbit coupling doesn't change the gap in r²SCAN+rVV10 on this structure, and so is taken not to change HSE06's.", "The remaining notes are on the crystal's structure and ground state.", "Each spin is spread over several atoms or lies between them. The spin density's absolute value adds up to 2.56 μB per formula unit, and the moments within atomic spheres, without their signs, to 0.69. The state that counts as parallel spins has a net moment of 2.00 μB per formula unit, though part of that state's own spin density is opposed, so that its absolute value adds up to 2.81."]}, "run_times": {"this_property": ["HSE06 single point with band energies (40 atoms, 4 k-points, bands at 5 k-points, spin-polarised): 4.8 min on 32 vCPUs (Intel Xeon).", "PBEsol+U single point (40 atoms, 4 k-points, spin-polarised): 36 s on 4 vCPUs (Intel Xeon).", "HSE06 single point (40 atoms, 4 k-points, spin-polarised): 11 min on 32 vCPUs (Intel Xeon).", "Together these used 8.7 vCPU-hours."]}}